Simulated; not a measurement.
{"formula": "CrPtGa", "space_group": "Cm", "property": "band gap", "method": {"name": "HSE06, without phonons or spin–orbit coupling", "program": "dft", "known_error": "In our tests HSE06 closed several narrow gaps, of up to 0.3 eV, and an optical one of 0.75 eV. A zero can also be false where the real crystal has a lower symmetry."}, "notes": ["The remaining notes are on the crystal's structure and ground state.", "r²SCAN puts the magnetic metals Cr, Fe and Co too low in energy beside many of their compounds, so one that has been made can seem unstable, most of all where that element is among its competing phases.", "r²SCAN can give a metal moments that are too large, or that the real one lacks, and can choose the wrong order.", "r²SCAN's large moments on Cr made several metals' volumes over 5% too large in our tests."], "caution": "The crystal's structure or ground state is in some doubt; see the notes after the results.", "structure": {"cell": {"a": 8.408, "b": 3.877, "c": 5.515, "beta": 103.09}, "sites": [["Cr", "2a", 0, 0, 0], ["Cr", "2a", 0.323, 0, 0.1548], ["Pt", "2a", 0.3501, 0, 0.672], ["Pt", "2a", 0.655, 0, 0.3348], ["Ga", "2a", 0.674, 0, 0.8311], ["Ga", "2a", 0.9855, 0, 0.474]], "relaxed_in": "r²SCAN", "starting_structure": "a calculated one from the Alexandria database"}, "values": {"band_gap_eV": 0.0}, "ground_state": {"method": "r²SCAN", "program": "dft", "energy_above_hull_meV_per_atom": 112, "band_gap_eV": 0.0, "band_gap_with_spin_orbit_eV": 0.0, "magnetic_order": "ferrimagnetic"}, "notes_on_the_results": {"notes": ["Neither spin has a gap at the Fermi level in HSE06.", "The remaining notes are on the crystal's structure and ground state.", "The crystal lies 112 meV per atom above another structure of this formula, one built by analogy with a form of MnPtGa, in space group P6_3/mmc."]}, "run_times": {"this_property": ["HSE06 single point with band energies (6 atoms, 192 k-points, bands at 9 k-points, spin-polarised): 52 s on 16 vCPUs (AMD EPYC).", "HSE06 single point (6 atoms, 192 k-points, spin-polarised): 29 s on 16 vCPUs (AMD EPYC).", "Together these used 22 vCPU-minutes."]}}